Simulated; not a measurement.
{"formula": "Ag4CuF5", "space_group": "I4/m", "property": "band gap", "method": {"name": "HSE06, without phonons or spin–orbit coupling", "program": "dft", "known_error": "In our tests HSE06 left no gap in two magnets that are measured to have one of about 1 eV or more."}, "notes": ["The calculation keeps the crystal's symmetry, so it could miss a gap that needs orbitals or charges to order, or atoms to pair.", "The remaining notes are on the crystal's structure and ground state.", "Without a U, r²SCAN can turn an insulating oxide or halide with moments into a metal.", "r²SCAN can give a metal moments that are too large, or that the real one lacks, and can choose the wrong order."], "values": {"band_gap_eV": 0.0, "sizes_of_the_largest_moments_within_atomic_spheres_μB": {"Cu": 0.82}}, "structure": {"cell": {"a": 8.689, "c": 3.716}, "sites": [["Ag", "8h", 0.1419, 0.4046, 0], ["Cu", "2a", 0, 0, 0], ["F", "2b", 0, 0, 0.5], ["F", "8h", 0.1342, 0.8039, 0]], "relaxed_in": "r²SCAN", "starting_structure": "a calculated one from the Open Quantum Materials Database"}, "ground_state": {"method": "r²SCAN", "program": "dft", "energy_above_hull_meV_per_atom": 13, "band_gap_eV": 0.0, "magnetic_order": "antiferromagnetic"}, "notes_on_the_results": {"notes": ["The valence and conduction bands overlap, by at least 0.67 eV."]}, "run_times": {"this_property": ["HSE06 single point with band energies, 2 runs (20 atoms, 72 k-points, bands at 4 k-points, spin-polarised): 10 to 12 min each on 32 vCPUs.", "PBEsol+U single point, 2 runs (20 atoms, 12 k-points, spin-polarised): 18 to 20 s each on 4 vCPUs (Intel Xeon).", "PBEsol+U search for the lowest filling of the orbitals (20 atoms, 12 k-points, spin-polarised, light settings): 22 s on 4 vCPUs (Intel Xeon).", "Together these used 12 vCPU-hours."]}}